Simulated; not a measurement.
{"property": "formation energy and charge levels of a defect in a 2D semiconductor or insulator", "host": "monolayer ZrSe₂ (1T)", "formula": "ZrSe2", "defect": "an adatom of S", "symbol": "S_ad", "series": ["Adatoms on monolayer ZrSe₂, with what is put in changing", "Monolayers with S as an adatom, with the host changing"], "method": "Plane-wave PAW DFT in our DFT code, on a free-standing monolayer that repeats only in its plane, with no symmetry and no vibrations. r²SCAN+rVV10 made 108 rough relaxations in a cell of 36 sites at one k-point, from different sites, remade bonds, random moves and net spins, and from the lowest neutral shapes among 120 relaxations in a learned potential. The search had no starts from the learned potential PET-MAD. In 3,051 other cases its starts gave a neutral form over 0.1 eV (4% of a typical gap) below the other first starts' in 1.0%, and such a form of another defect in 2.4%. That test covered only neutral states. r²SCAN+rVV10 relaxed the lowest few at each charge in the main cell of 108 sites at Γ, and HSE06, which has no dispersion here, relaxed the lowest few of those, and each charge's shape at the next. r²SCAN+rVV10 also tried HSE06's lowest. rev-vdW-DF2 relaxed only r²SCAN+rVV10's lowest, or failing that HSE06's. Each of these three functionals has its own lattice, which is held. Forces were brought under 0.025 eV/Å. The charges from −2 to +2 were tried. The screened hybrid is a single point on HSE06's structure. It is r²SCAN with a share of exact exchange that follows the sheet's calculated screening, from 7% at short range to 100% at long range. Spin–orbit coupling is only in the values that name it, which are single points with any moment along the normal. Each listed charge's lowest state in the main cell was tested by our DFT code's search for lower electronic states. A charged cell is corrected to a lone defect by our own form of the dielectric-slab correction (after Komsa and others, Phys. Rev. X 4, 031044), with r²SCAN+rVV10's static polarisabilities and the far atoms' potentials.", "lab_check_and_known_error": "This kind missed its lab check for levels, sites and ionisation energies, and passed it for the type of doping. The levels were measured by tunnelling in Mo and W dichalcogenides on substrates, while these sheets are free, and are themselves uncertain by 0.1 to 0.35 eV. With spin–orbit shifts added, HSE06's one-electron levels missed 21 measured depths by 0.30 eV on average (14% of the gap, against a mark of 10%), mostly by being shallower, and ordered 87% of clearly different pairs rightly. Its charge transition levels missed 12 by 0.29 eV (15%), the screened hybrid's by 0.27 (14%), and both ordered only 55% rightly. HSE06 had the measured type of doping in 24 of 26 cases, and the site, shape or spin in 10 of 14, some of them measured on thicker crystals, and two hosts' ionisation energies missed by 3% on average. Before doubtful measurements were set aside those were 25 of 29, 10 of 15 and, for three hosts, 6%. No formation energy was checked against a measurement. In r²SCAN+rVV10, and mostly in Mo and W dichalcogenides, a cell about twice as large moved formation energies and levels by 0.02 eV on average (under 1% of the mean energy or gap), though a shallow carrier's can move by 0.2. In that functional VASP repeated 49 formation energies to 0.02 eV on average (0.7% of their mean size), and 99 levels to under 0.01 eV (0.3% of the gap). In 59 cases from across this kind, a search with three times the starts found an HSE06 state that was over 0.1 eV lower (4% of a typical gap) at 10 of 195 charges, by up to 0.85 eV, though at none in a Mo or W dichalcogenide.", "definitions": "A defect counts as named while its guests stay near their sites and no other atom leaves its own by most of a bond. Other defects of the same atoms, such as swaps, weren't searched in full. Charge transition levels are thermodynamic, between the lowest shapes and spins found at each charge, and include the weakly screened energy of charging a sheet in vacuum. Of the band gaps, only the screened hybrid's and G₀W₀'s have that energy too, so a level just beyond another method's edge (a negative depth) can be inside a free sheet's gap. The screened hybrid's depths can be a few tenths of an eV too large, as its gap is mostly wider than G₀W₀'s and lacks spin–orbit coupling. A substrate or a dielectric would narrow the gap, and make donors and acceptors shallower. A carrier spreads over the cell if its mean weight on the outer half of the atoms is over 60% of that on all. A charge that is only such a carrier isn't counted, and a method that doesn't hold a charge has no value for its levels. A defect that is positive at mid-gap acts as a donor, and one that is negative as an acceptor, while a neutral one may still be a deep trap. There two charges are given where a level lies within 0.1 eV, and a neutral defect's spread carrier counts as given up. The screening length is 2π times the in-plane polarisability. One-electron levels are Kohn–Sham eigenvalues above that method's valence band, aligned by the far atoms with no charge correction. They're among the ten bands on either side of the last filled one, less those that spread over the cell. Without spin or spin–orbit coupling each holds two electrons. HSE06's solid reservoirs have r²SCAN+rVV10's cells, which are scaled to its own minimum unless they hold layers, chains or molecules. In a limit that is rich in one of the host's elements, the monolayer sets the other's, and no further compound is considered. A method in which the monolayer is unstable against its elements has no such limits. Heights count from the bent sheet, and nearest atoms are in Å from the defect's middle, with z along the normal. Moments are Hirshfeld's. A small v is a vacancy.", "notes": ["S_ad(-2) bends or strains the whole cell, so its energy depends on the cell's size.", "At the charge +1, HSE06 didn't hold a further hole at the defect, though a run held it with the same atoms as another defect.", "In the screened hybrid the charge +2 is stable over less than 0.15 eV, which is within the method's error.", "In HSE06 the charge -2 is stable over less than 0.15 eV, which is within the method's error."], "host_values": {"lattice_constants_Å": {"HSE06": [3.792], "r²SCAN+rVV10": [3.793], "rev-vdW-DF2": [3.777]}, "bonds_in_HSE06_Å": {"Zr–Se": [2.69]}, "band_gap_eV": {"HSE06": 1.21, "screened hybrid": 1.82, "r²SCAN+rVV10": 0.84, "rev-vdW-DF2": 0.46, "r²SCAN+rVV10 with spin–orbit coupling": 0.69, "G₀W₀ from r²SCAN, on HSE06's structure": 1.74}, "valence_band_from_the_vacuum_eV": {"HSE06": -6.18, "screened hybrid": -6.5, "r²SCAN+rVV10": -5.99, "rev-vdW-DF2": -5.76, "r²SCAN+rVV10 with spin–orbit coupling": -5.83}, "static_screening_length_in_r²SCAN+rVV10_Å": 169.1, "carriers_trapped_by_the_perfect_sheet": {"about": "In the same cells and methods, the sheet with no defect was searched for a pair of holes or of electrons that traps itself, from joined atoms and broken bonds, and in HSE06 for a single carrier, from a few distortions. A positive depth means that they are lower trapped than in the band, and a negative one that the state is metastable. No barrier to trapping was calculated, and none of this was checked against a measurement.", "states": [{"carriers": "two holes", "structure_in_HSE06": "Of the host's atoms, these have drawn together: Se–Se from 3.79 to 2.39 Å. Of the host's atoms, these have drawn apart: Se–Zr from 2.69 to 3.69 Å (×2). The sheet bends by 0.3 Å across the cell.", "transition": "(+2/0)", "above_the_valence_band_eV": {"HSE06": -0.48, "screened hybrid": -0.25, "r²SCAN+rVV10": -0.73}}]}, "formation_energy_eV_per_formula_unit": {"HSE06": -4.71, "r²SCAN+rVV10": -4.49, "rev-vdW-DF2": -3.9}}, "formation_energy_when_neutral_eV": {"caution": "Some of these results are doubtful; see the notes after them.", "from α-S": {"HSE06": 0.51, "r²SCAN+rVV10": 0.54, "rev-vdW-DF2": 0.38}, "notes_on_the_results": {"caution": ["The defect overlaps its images, so this value depends on the cell's size. In r²SCAN+rVV10 it moves by +0.12 eV from Γ to the zone's boundary. In HSE06 the neutral adatom has moved one of the sheet's atoms 1.3 Å off its site, so this isn't a plain adatom's value."]}}, "energy_released_as_the_free_neutral_atom_joins_the_sheet_eV": {"HSE06": 2.32, "r²SCAN+rVV10": 2.53, "rev-vdW-DF2": 2.77}, "charge_with_the_Fermi_level_at_mid_gap": {"HSE06": "0", "screened hybrid": "0", "r²SCAN+rVV10": "0", "rev-vdW-DF2": "0"}, "charges_stable_within_the_gap": {"HSE06": [0, -2], "screened hybrid": [2, 0, -2]}, "charge_transition_levels": [{"transition": "(+2/0)", "caution": "Some of these results are doubtful; see the notes after them.", "from_the_vacuum_eV": {"HSE06": -6.35, "screened hybrid": -6.39, "r²SCAN+rVV10": -6.37, "rev-vdW-DF2": -6.31, "r²SCAN+rVV10 with spin–orbit coupling": -6.36}, "above_the_valence_band_eV": {"HSE06": -0.18, "screened hybrid": 0.1, "r²SCAN+rVV10": -0.38, "rev-vdW-DF2": -0.55, "r²SCAN+rVV10 with spin–orbit coupling": -0.53}, "below_the_conduction_band_eV": {"HSE06": 1.38, "screened hybrid": 1.72, "r²SCAN+rVV10": 1.22, "rev-vdW-DF2": 1.0, "r²SCAN+rVV10 with spin–orbit coupling": 1.22}, "notes_on_the_results": {"caution": ["In HSE06 the neutral adatom has moved one of the sheet's atoms 1.3 Å off its site, so this isn't a plain adatom's value. At the charge +2 the carrier is lower when spread over the cell in r²SCAN+rVV10, where a higher state that holds it is counted. In the screened hybrid the two carriers come together (negative U), as no stable state was found at the charge +1."]}}, {"transition": "(0/-1)", "caution": "Some of these results are doubtful; see the notes after them.", "from_the_vacuum_eV": {"HSE06": -4.53, "screened hybrid": -4.6, "r²SCAN+rVV10": -4.64, "rev-vdW-DF2": -4.94, "r²SCAN+rVV10 with spin–orbit coupling": -4.65}, "above_the_valence_band_eV": {"HSE06": 1.65, "screened hybrid": 1.89, "r²SCAN+rVV10": 1.35, "rev-vdW-DF2": 0.83, "r²SCAN+rVV10 with spin–orbit coupling": 1.18}, "below_the_conduction_band_eV": {"HSE06": -0.44, "screened hybrid": -0.07, "r²SCAN+rVV10": -0.51, "rev-vdW-DF2": -0.37, "r²SCAN+rVV10 with spin–orbit coupling": -0.49}, "notes_on_the_results": {"caution": ["In HSE06 the neutral adatom has moved one of the sheet's atoms 1.3 Å off its site, so this level may join two forms. In rev-vdW-DF2 a carrier spreads over the cell, unlike in HSE06. At the charge -1 the carrier is lower when spread over the cell in HSE06 and r²SCAN+rVV10, where a higher state that holds it is counted. In HSE06 the charge -1 is never the lowest (negative U)."]}}, {"transition": "(-1/-2)", "caution": "Some of these results are doubtful; see the notes after them.", "from_the_vacuum_eV": {"HSE06": -5.53, "screened hybrid": -5.54, "r²SCAN+rVV10": -5.47, "rev-vdW-DF2": -5.31, "r²SCAN+rVV10 with spin–orbit coupling": -5.46}, "above_the_valence_band_eV": {"HSE06": 0.65, "screened hybrid": 0.96, "r²SCAN+rVV10": 0.52, "rev-vdW-DF2": 0.45, "r²SCAN+rVV10 with spin–orbit coupling": 0.38}, "below_the_conduction_band_eV": {"HSE06": 0.56, "screened hybrid": 0.87, "r²SCAN+rVV10": 0.32, "rev-vdW-DF2": 0.01, "r²SCAN+rVV10 with spin–orbit coupling": 0.31}, "notes_on_the_results": {"caution": ["In rev-vdW-DF2 a carrier spreads over the cell, unlike in HSE06. At the charge -1 the carrier is lower when spread over the cell in HSE06 and r²SCAN+rVV10, where a higher state that holds it is counted. In HSE06 the charge -1 is never the lowest (negative U)."]}}, {"transition": "(0/-2)", "caution": "Some of these results are doubtful; see the notes after them.", "from_the_vacuum_eV": {"HSE06": -5.03, "screened hybrid": -5.07, "r²SCAN+rVV10": -5.06, "rev-vdW-DF2": -5.12, "r²SCAN+rVV10 with spin–orbit coupling": -5.05}, "above_the_valence_band_eV": {"HSE06": 1.15, "screened hybrid": 1.42, "r²SCAN+rVV10": 0.93, "rev-vdW-DF2": 0.64, "r²SCAN+rVV10 with spin–orbit coupling": 0.78}, "below_the_conduction_band_eV": {"HSE06": 0.06, "screened hybrid": 0.4, "r²SCAN+rVV10": -0.09, "rev-vdW-DF2": -0.18, "r²SCAN+rVV10 with spin–orbit coupling": -0.09}, "notes_on_the_results": {"caution": ["In HSE06 the neutral adatom has moved one of the sheet's atoms 1.3 Å off its site, so this level may join two forms."]}}], "agreement_of_the_methods": "HSE06, r²SCAN+rVV10 and rev-vdW-DF2 agree on the sign of the formation energy from the elements, and span 0.16 eV, or 30% of the largest. HSE06, screened hybrid, r²SCAN+rVV10 and rev-vdW-DF2 agree on its charge at mid-gap. From the vacuum, the 4 functionals' (+2/0) levels span 0.08 eV, or 7% of HSE06's gap. From the vacuum, the 4 functionals' (0/-1) levels span 0.41 eV, or 34% of HSE06's gap. From the vacuum, the 4 functionals' (-1/-2) levels span 0.23 eV, or 19% of HSE06's gap. From the vacuum, the 4 functionals' (0/-2) levels span 0.09 eV, or 7% of HSE06's gap.", "states": [{"charge": 2, "method": "HSE06", "net_spin_μB": 0, "structure": "One Se lies 1.27 Å beyond the sheet's outer plane of atoms, bridging two atoms, with 1 S at 2.22 Å, 1 Se at 2.37 Å and 1 Zr at 2.88 Å. One S lies 0.17 Å inwards and 0.25 Å sideways from a site of Se, with 1 Se at 2.22 Å and 3 Zr at 2.64, 2.71 and 2.93 Å. Of the host's atoms, these have drawn apart: Se–Zr from 2.69 to 3.19 Å.", "Bader_charges_e": ["Se +0.19", "S -0.80"], "one_electron_levels_in_the_gap_eV": {"HSE06": ["1.09: empty, 49% on Se, 45% on Zr, 6% on S"], "r²SCAN+rVV10 with spin–orbit coupling": ["0.47 (×2): empty"]}, "charge_correction_eV": 1.74, "nearest_atoms": ["Se 0.82 0.18 2.82", "S -0.82 -0.18 1.38", "Se 2.89 -0.19 1.72", "Zr 1.02 1.28 0.17", "Zr -0.80 -2.36 -0.23", "Zr -2.89 1.31 -0.06", "Se -2.68 -0.96 -1.48", "Se 1.07 3.49 1.56", "Se 1.07 -0.97 -1.52", "Se -2.68 -3.28 1.47", "Se 1.01 -3.32 1.46", "Se -4.58 0.07 1.58", "Se -0.81 2.23 -1.49", "Se -2.71 3.35 1.59"], "next_states_found": [{"higher_by_eV": {"HSE06": 0.19}, "net_spin_μB": 0, "structure": "One S lies 1.08 Å beyond the sheet's outer plane of atoms, bridging two atoms, with 2 Se at 2.23 Å and 1 Zr at 2.58 Å. Of the host's atoms, these have drawn apart: Se–Zr from 2.69 to 3.15 Å (×2)."}]}, {"charge": 0, "method": "HSE06", "net_spin_μB": 0, "structure": "One Se lies 0.58 Å outwards and 1.12 Å sideways from a site of Se, with 1 S at 2.22 Å and 2 Zr at 2.74 Å. From it, that site's other neighbours are 1 Zr at 4.01 Å. One S lies 0.48 Å outwards and 1.13 Å sideways from a site of Se, with 1 Se at 2.22 Å and 2 Zr at 2.60 Å. The sheet bends by 0.3 Å across the cell.", "Bader_charges_e": ["Se -0.36", "S -0.71"], "one_electron_levels_in_the_gap_eV": {"HSE06": [], "r²SCAN+rVV10 with spin–orbit coupling": []}, "nearest_atoms": ["Se 1.11 0.00 2.37", "S -1.11 -0.10 2.28", "Zr -0.02 -1.89 0.73", "Zr -2.07 1.23 0.25", "Zr 2.09 1.26 0.13", "Se -4.03 0.09 1.73", "Se 4.01 0.12 1.69", "Se -2.06 -3.30 1.84", "Se -0.02 2.17 -1.20", "Se -1.78 -1.00 -1.17", "Se 1.76 -1.02 -1.18", "Se 2.05 -3.29 1.83", "Se 1.99 3.46 1.70", "Se -1.94 3.45 1.76", "Zr -3.83 -2.11 0.17", "Zr 3.82 -2.11 0.15"]}, {"charge": -1, "method": "HSE06", "net_spin_μB": 1, "structure": "One S lies 0.48 Å beyond the sheet's outer plane of atoms, in line with a site of Se on the sheet's far side along the normal, with 1 Se at 2.52 Å and 3 Zr at 2.55 (×2) and 2.84 Å. The sheet bends by 0.5 Å across the cell.", "largest_moments_μB": ["S 0.22", "Se 0.20", "Zr 0.09", "Zr 0.08"], "Bader_charges_e": ["S -0.79"], "one_electron_levels_in_the_gap_eV": {"HSE06": ["0.16: up, filled, 72% on Se, 18% on Zr, 10% on S", "0.83: down, empty, 45% on Se, 37% on Zr, 18% on S"], "r²SCAN+rVV10 with spin–orbit coupling": ["0.27: empty"]}, "charge_correction_eV": 0.39, "nearest_atoms": ["S 0.00 0.00 2.41", "Se -0.01 -2.49 2.00", "Zr 1.79 -0.77 0.76", "Zr -1.80 -0.77 0.76", "Zr -0.01 2.32 0.76", "Se 2.31 1.66 1.97", "Se -2.32 1.66 1.98", "Se -0.01 0.27 -0.98"], "next_states_found": [{"higher_by_eV": {"HSE06": 0.04}, "net_spin_μB": 1, "structure": "One S lies 0.46 Å beyond the sheet's outer plane of atoms, in line with a site of Se on the sheet's far side along the normal, with 3 Zr at 2.49 and 2.71 (×2) Å and 2 Se at 2.67 Å. The sheet bends by 0.5 Å across the cell."}]}, {"charge": -2, "method": "HSE06", "net_spin_μB": 0, "structure": "One S lies 0.46 Å beyond the sheet's outer plane of atoms, in line with a site of Se on the sheet's far side along the normal, with 3 Zr at 2.56 Å. The sheet bends by 0.6 Å across the cell.", "Bader_charges_e": ["S -0.95"], "one_electron_levels_in_the_gap_eV": {"HSE06": [], "r²SCAN+rVV10 with spin–orbit coupling": []}, "charge_correction_eV": 1.63, "nearest_atoms": ["S 0.00 0.00 2.48", "Zr 0.00 2.04 0.92", "Zr -1.76 -1.02 0.92", "Zr 1.76 -1.02 0.92", "Se 2.41 1.39 2.06", "Se 0.00 -2.78 2.06", "Se -2.41 1.39 2.06", "Se 0.00 0.00 -0.86"]}], "lowest_neutral_shapes_of_the_search": [{"method": "r²SCAN+rVV10, roughly, in the small cell", "above_the_lowest_eV": 0.0, "net_spin_μB": 0, "structure": "One Se lies 0.56 Å outwards and 1.11 Å sideways from a site of Se, with 1 S at 2.22 Å and 2 Zr at 2.73 and 2.76 Å. From it, that site's other neighbours are 1 Zr at 4.01 Å. One S lies 0.44 Å outwards and 1.14 Å sideways from a site of Se, with 1 Se at 2.22 Å and 2 Zr at 2.61 Å."}, {"method": "r²SCAN+rVV10, roughly, in the small cell", "above_the_lowest_eV": 0.29, "net_spin_μB": 0, "structure": "One S lies 1.27 Å beyond the sheet's outer plane of atoms, bridging two atoms, with 1 Se at 2.18 Å and 1 Zr at 2.48 Å."}, {"method": "r²SCAN+rVV10, roughly, in the small cell", "above_the_lowest_eV": 1.08, "net_spin_μB": 0, "structure": "One S lies 2.06 Å beyond the sheet's outer plane of atoms, in line with a site of Se along the normal, with 1 Se at 2.11 Å."}], "run_times": ["r²SCAN+rVV10 single point in our DFT code (36 atoms): 15 s on 4 vCPUs (AMD EPYC).", "r²SCAN+rVV10 rough relaxations of the search, up to eight in turn, in our DFT code, 19 runs (37 atoms): 54 to 860 s each on 4 vCPUs (AMD EPYC 9755).", "relaxations with a learned potential, and not DFT (37 atoms): 3 s on one shared H100.", "r²SCAN+rVV10 single point in our DFT code, 6 runs (108 to 109 atoms): 42 to 227 s each on 16 vCPUs (AMD EPYC, AMD EPYC 9755, Intel Xeon 6975P-C).", "r²SCAN+rVV10 relaxation in our DFT code, 14 runs (109 atoms): 154 to 852 s each on 16 vCPUs (AMD EPYC 9755, Intel Xeon 6975P-C).", "HSE06 single point in our DFT code (108 atoms): 16 s on one H200.", "HSE06 relaxation in our DFT code, 14 runs (109 atoms): 15 to 37 s each on one H100.", "HSE06 search for a lower electronic state in our DFT code, 4 runs (109 atoms): 50 to 54 s each on one H100.", "r²SCAN+rVV10 search for a lower electronic state in our DFT code, 4 runs (109 atoms): 348 to 481 s each on 16 vCPUs (AMD EPYC 9755, Intel Xeon 6975P-C).", "screened hybrid single point in our DFT code (108 atoms): 32 s on one H200.", "screened hybrid single point with a search for a lower electronic state in our DFT code, 4 runs (109 atoms): 53 to 118 s each on one H100.", "rev-vdW-DF2 single point in our DFT code (108 atoms): 57 s on 16 vCPUs (AMD EPYC).", "rev-vdW-DF2 relaxation with a search for a lower electronic state in our DFT code, 4 runs (109 atoms): 134 to 663 s each on 16 vCPUs (AMD EPYC 9755, Intel Xeon 6975P-C, Intel Xeon Platinum 8488C).", "r²SCAN+rVV10 spin–orbit single point in our DFT code (108 atoms): 15 s on one H200.", "r²SCAN+rVV10 spin–orbit single point with a search for a lower electronic state in our DFT code, 4 runs (109 atoms): 22 to 41 s each on one H100."]}